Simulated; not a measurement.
{"formula": "Cs2ZrSe3", "space_group": "Cmcm", "property": "lattice thermal conductivity", "of": {"temperature_K": 300}, "method": {"name": "the phonons' Boltzmann equation with three-phonon, four-phonon and isotope scattering, and wave-like tunnelling between branches, on forces from r²SCAN+rVV10", "program": "The DFT code, phono3py 4.13 and FourPhonon 1.3, with our own scripts for the force constants", "known_error": "In our test of r²SCAN near 300 K on 7 crystals with such strongly damped phonons, it was typically a factor of 1.4 from the measured value, and mostly too low."}, "notes": ["The crystal is taken as perfectly ordered, and any mixing of its elements on one kind of site, as in a solid solution, would usually lower the conductivity, and greatly if their masses differ widely.", "The conductivity is a mean over directions, for the perfect lattice as it is at 0 K, whether or not that survives to this temperature.", "The force constants were fitted to the forces in 118 randomly displaced supercells, with Born charges found by perturbation theory with r²SCAN.", "The strongest bonds set the cubic forces' share, which says little of a loosely held atom.", "The carriers' medians are weighted by the heat that each mode carries, and that of the free path needn't be the product of the other two. These medians follow whichever modes still carry the heat, so more scattering can raise them.", "The carriers' speed along a direction is only its part that way, and the figures that name no direction are of the mean.", "Branches are counted from the lowest at each wavevector.", "The phonons' mesh has 770 wavevectors, and a listed mode's share of the heat is that of all its equivalent wavevectors together. The modes nearest Γ also stand for the longer waves that the mesh misses, so their shares, and those of the lowest frequencies, depend on the mesh. The four-phonon rates are sampled at random, so the lifetime and share of a mode that is scattered mostly that way can be far off.", "Tunnelling between branches is in the conductivity, and is left out of the shares of the heat and of the medians.", "An element's sites are numbered in the order in which the structure lists them.", "Wavevectors q are in the reciprocal axes of the conventional cell.", "The remaining notes are on the crystal's structure and ground state.", "The gap in r²SCAN+rVV10 is typically 20 to 30% too narrow, by our tests."], "caution": "Some of these results are doubtful; see the notes after them.", "values": {"conductivity_W_per_m_K": 0.57, "conductivity_by_axis_W_per_m_K": {"a": 0.27, "b": 0.35, "c": 1.1}, "isotopically_pure_conductivity_W_per_m_K": 0.58, "conductivity_in_100_nm_grains_W_per_m_K": 0.53, "conductivity_by_axis_within_one_100_nm_grain_W_per_m_K": {"a": 0.24, "b": 0.32, "c": 1.0}, "frequency_below_which_heat_is_carried_in_100_nm_grains_cm-1": {"50%": 110, "90%": 229}, "percent_of_heat_by_the_lowest_three_branches_in_100_nm_grains": 25, "lattice_thermal_diffusivity_mm2_per_s": 0.52, "isochoric_heat_capacity_MJ_per_m3_K": 1.09, "heat_carriers": {"median_free_path_nm": 3.1, "median_speed_km_per_s": 1.7, "median_lifetime_ps": 1.3, "percent_of_heat_capacity_that_carries_half_the_heat": 2.9}, "heat_carriers_along_the_best_direction": {"median_speed_km_per_s": 1.8, "median_lifetime_ps": 1.3, "percent_of_heat_capacity_that_carries_half_the_heat": 2.7}, "heat_carriers_along_the_worst_direction": {"median_speed_km_per_s": 1.2, "median_lifetime_ps": 2.6, "percent_of_heat_capacity_that_carries_half_the_heat": 0.35}, "frequency_below_which_heat_is_carried_cm-1": {"50%": 107, "90%": 228}, "percent_of_heat_by_frequency_cm-1": {"0 to 25": 25, "25 to 50": 9, "50 to 75": 6, "75 to 100": 6, "100 to 125": 9, "125 to 150": 0, "150 to 175": 6, "175 to 200": 13, "200 to 225": 14, "225 to 250": 7, "over 250": 4}, "percent_of_heat_by_branch": {"1": 9, "2": 12, "3": 8, "4": 1, "5": 1, "6": 1, "7 to 36": 68}, "modes_that_carry_the_most_heat": [{"branch": 2, "at": "q = (1/5, 0, 1/11)", "equivalent_wavevectors": 4, "frequency_cm-1": 12, "speed_km_per_s": 1.7, "lifetime_ps": 42, "percent_of_heat": 2.2}, {"branch": 30, "at": "q = (0, 1/7, 1/11)", "equivalent_wavevectors": 4, "frequency_cm-1": 206, "speed_km_per_s": 10, "lifetime_ps": 1.6, "percent_of_heat": 1.8}, {"branch": 29, "at": "q = (1/5, 1/7, 1/11)", "equivalent_wavevectors": 8, "frequency_cm-1": 196, "speed_km_per_s": 8.4, "lifetime_ps": 1.1, "percent_of_heat": 1.7}, {"branch": 3, "at": "q = (0, 0, 1/11)", "equivalent_wavevectors": 2, "frequency_cm-1": 14, "speed_km_per_s": 3.2, "lifetime_ps": 19, "percent_of_heat": 1.6}, {"branch": 30, "at": "q = (1/5, 0, 1/11)", "equivalent_wavevectors": 4, "frequency_cm-1": 207, "speed_km_per_s": 10, "lifetime_ps": 1.4, "percent_of_heat": 1.6}, {"branch": 2, "at": "q = (0, 0, 1/11)", "equivalent_wavevectors": 2, "frequency_cm-1": 8, "speed_km_per_s": 1.7, "lifetime_ps": 48, "percent_of_heat": 1.2}, {"branch": 1, "at": "q = (1/5, 0, 0)", "equivalent_wavevectors": 2, "frequency_cm-1": 6, "speed_km_per_s": 1.2, "lifetime_ps": 67, "percent_of_heat": 1.0}, {"branch": 2, "at": "q = (1/5, 1/7, 1/11)", "equivalent_wavevectors": 8, "frequency_cm-1": 14, "speed_km_per_s": 1.6, "lifetime_ps": 12, "percent_of_heat": 1.0}], "heat_capacity_weighted_anharmonic_linewidth_percent_of_frequency": 7.2, "that_linewidth_without_four_phonon_scattering_percent": 4.8, "cubic_forces_at_classical_thermal_displacements_percent_of_harmonic": 21, "four_phonon_percent_of_heat_carrying_phonons_scattering": 20, "tunnelling_percent_of_conductivity": 19}, "structure": {"cell": {"a": 13.004, "b": 9.535, "c": 7.125}, "sites": [["Cs", "8g", 0.1539, 0.1642, 0.25], ["Zr", "4c", 0, 0.5821, 0.25], ["Se", "4c", 0, 0.8426, 0.25], ["Se", "8e", 0.3612, 0, 0]], "relaxed_in": "r²SCAN+rVV10", "starting_structure": "a calculated one from the Materials Project"}, "ground_state": {"method": "r²SCAN+rVV10", "program": "dft", "energy_above_hull_meV_per_atom": 0, "magnetic_order": "none"}, "notes_on_the_results": {"notes": ["The conductivity would be 25% higher without four-phonon scattering, and 2% lower in the relaxation-time approximation.", "Our own correction for the longest sound waves, which phono3py's mesh samples poorly, gives 5% of the conductivity.", "The grains' walls are taken to scatter every phonon. The conductivity in grains includes 0.11 W/(m K) of tunnelling, which was calculated again with the walls' scattering added to the modes' widths. The values by axis within one grain include tunnelling.", "Tunnelling isn't calculated again for the mean values without four-phonon scattering and with one isotope of each element, but is held at 0.11 W/(m K).", "By the fitted force constants, the lowest optical mode at Γ is 32 cm⁻¹, moving the atoms mostly along c, with 75% of its kinetic energy on Cs and 25% on Se (25% on Se2); and the lowest mode of the waves that double the cell, at q = (1/2, 1/2, 0), is 13 cm⁻¹, with 59% of its kinetic energy on Se (40% on Se1 and 20% on Se2) and 39% on Cs. Under 40 cm⁻¹ the fit can be off by tens of cm⁻¹, and can hide a weak instability. A mode can be low because its atoms are heavy, so these shares needn't show which atom is held most loosely.", "At 300 K its phonons are strongly damped. Heat then also shifts their frequencies, which is left out, and can change the value by a third or more.", "A separate calculation of its harmonic spectrum, by frozen waves, found no imaginary mode at its own wavevectors."]}, "run_times": {"this_property": ["Drawing of randomly displaced supercells: 2 s on 4 vCPUs (AMD EPYC).", "r²SCAN+rVV10 single point, 122 runs: from 8 s (36 atoms, 4 k-points) to 55 s (60 atoms, 12 k-points) on 16 vCPUs (AMD EPYC), summing to 43 min.", "r²SCAN DFPT permittivity and Born charges with their ground state (12 atoms, 36 k-points, 6×6×6 k-mesh for the density and further k-points of its own for the field's response): 98 s on 16 vCPUs (AMD EPYC).", "phono3py and FourPhonon, phonon Boltzmann transport with three-phonon scattering and randomly sampled four-phonon processes, after a fit of force constants to given forces (12 atoms, 770 three-phonon q-points): 4.3 min on 16 vCPUs (AMD EPYC).", "Together these used 13 vCPU-hours."]}}